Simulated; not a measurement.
{"formula": "YbVO4", "space_group": "I4_1/amd", "property": "the electronic and static permittivities, Born charges and optical vibrations at Γ", "method": {"name": "the dielectric response, starting from the crystal as relaxed in HSE06+D3", "program": "Our DFT code for the ground state", "in_general": "Perturbation theory gives the electronic permittivity and, except in most magnets, the Born charges. Where it can't take the ground state's functional, another stands in. Harmonic vibrations give the ions' part. Against measurements, r²SCAN's electronic permittivity was typically 5% off (HSE06's 2%), at worst 31% high or 66% low, and the top frequency 3%. Across 120 crystals, r²SCAN's static permittivity was typically 4% off below 20, and 21% above. Our DFT code gives the electrons' response and force constants. A repeat uses VASP. Our own scripts take slopes where runs give only forces or Berry phases, impose symmetry and sum rules, find the modes, and apply Gonze and Lee's formulas."}, "structure": {"origin_choice": 2, "cell": {"a": 6.995, "c": 6.192}, "sites": [["Yb", "4a", 0, 0.75, 0.125], ["V", "4b", 0, 0.25, 0.375], ["O", "16h", 0, 0.0641, 0.201]], "relaxed_in": "HSE06+D3", "starting_structure": "a calculated one from the Materials Project"}, "values": {"electronic_permittivity": null, "static_permittivity": null, "refractive_index": null, "birefringence": null, "lowest_optical_vibration_at_Γ_in_cm⁻¹": null, "highest_vibration_at_Γ_without_the_longitudinal_shift_in_cm⁻¹": null, "highest_vibration_at_Γ_with_the_longitudinal_shift_in_cm⁻¹": null}, "notes_on_the_results": {"notes": ["Permittivity: no result. Its electrons found their state only from a start with a U, so the response's own runs could settle in another."]}}